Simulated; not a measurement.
{"formula": "Li2IrCuH6", "space_group": "P-3m1", "property": "relaxed structure and formation energy", "method": {"name": "r²SCAN", "program": "dft", "known_error": "On compounds other than oxides and halides in our tests, it missed measured formation enthalpies by 0.06 eV per atom and volumes by 1.6% on average. Its competing phases and elements may have used any of our builds. Put on one zero, their energies agreed within 0.13 meV per atom in nine of ten, but about one magnetic run in fifty ended in another state."}, "notes": ["A learned potential took the relaxation's first steps, and DFT finished it. No distortion of lower symmetry was looked for, except any that an order of spins or orbitals brings, so the crystal may be unstable against one.", "The values with spin–orbit coupling rest on a further run, with no atom moved. All the others leave it out.", "The hull is built from a list of measured and predicted phases of these elements, in the same method. Most of those were relaxed by a learned potential and then loosely by DFT, which in a few left the potential's cell as it was.", "In our tests the cohesive energies of 22 transition metals missed by 0.4 eV per atom on average, and a compound carries its elements' errors in proportion.", "The formation energy leaves out zero-point energy, which matters with so much hydrogen.", "The formation energy is relative to bcc Li, fcc Ir, fcc Cu and H₂ molecules.", "Our list of phases has no other structure of this formula, so none was compared.", "The gap in r²SCAN is typically 20 to 30% too narrow, by our tests.", "With spin–orbit coupling a gap in r²SCAN is usually too narrow, so it needn't be nearer the real one than the gap without."], "values": {"formation_energy_eV_per_atom": -0.319, "energy_above_hull_meV_per_atom": 39, "cohesive_energy_eV_per_atom": 3.14, "band_gap_eV": 1.28, "gap_is_direct": false, "least_direct_gap_eV": 1.71, "density_g_per_cm3": 4.72, "volume_Å3_per_atom": 9.69, "magnetic_order": "none", "formation_energy_with_spin_orbit_eV_per_atom": -0.317, "band_gap_with_spin_orbit_eV": 1.17, "least_direct_gap_with_spin_orbit_eV": 1.73, "dimensions_of_bonding": 3, "is_polar": false, "nearest_neighbours_Å": {"Ir–H": 1.67, "Cu–H": 1.97, "Li–H": 2.12}, "neighbours": {"Li": "9 H (3 at 2.12 and 6 at 2.42 Å)", "Ir": "6 H at 1.67 Å and 2 Cu at 2.48 Å (Cu–Ir–Cu 180°) [IrH₆ octahedron, angles 86 to 94°]", "Cu": "6 H at 1.97 Å and 2 Ir at 2.48 Å (Ir–Cu–Ir 180°)", "H": "1 Ir at 1.67 Å, 1 Cu at 1.97 Å and 3 Li (1 at 2.12 and 2 at 2.42 Å)"}, "shortest_distances_of_other_pairs_Å": {"Li–Ir": 2.8, "Li–Li": 2.95, "Li–Cu": 3.36}, "lowest_mixture_of_other_formulas": [{"formula": "Li2IrH7", "space_group": "P4_2nm", "share_of_atoms": 0.667, "formation_energy_eV_per_atom": -0.361, "structure_is_from": "our own calculations"}, {"formula": "Li3IrH6", "space_group": "Pnma", "share_of_atoms": 0.222, "formation_energy_eV_per_atom": -0.531, "structure_is_from": "the Materials Project"}, {"formula": "Cu", "share_of_atoms": 0.1}, {"formula": "Ir", "share_of_atoms": 0.011}], "energy_above_that_mixture_meV_per_atom": 39}, "structure": {"cell": {"a": 4.747, "c": 4.967}, "sites": [["Li", "2d", "1/3", "2/3", 0.1105], ["Ir", "1a", 0, 0, 0], ["Cu", "1b", 0, 0, 0.5], ["H", "6i", 0.1608, 0.8392, 0.7934]], "relaxed_in": "r²SCAN", "before_relaxation": {"source": "a calculated one from the Alexandria database", "space_group": "P-3m1", "cell": {"a": 4.759, "c": 5.009}, "sites": [["Li", "2d", "1/3", "2/3", 0.1098], ["Ir", "1a", 0, 0, 0], ["Cu", "1b", 0, 0, 0.5], ["H", "6i", 0.1622, 0.8378, 0.7938]]}}, "notes_on_the_results": {"notes": ["Through its 9 H, Li shares faces with 3 Li and 3 Ir, edges with 3 Cu, and corners with 6 Li and 3 Cu. Through its 6 H, Ir shares faces with 6 Li and 2 Cu. Through its 6 H, Cu shares faces with 2 Ir, edges with 6 Li, and corners with 6 Li.", "No moments survive from a start with parallel spins.", "The band gap is indirect, from A to L. The least direct gap lies at L."]}, "run_times": {"relaxation_and_ground_state": ["The learned potential PET-MAD, first guess at the structure, which DFT may not use (10 atoms): 13 s on 4 vCPUs (AMD EPYC).", "r²SCAN single point, 3 runs (10 atoms): from 5 s (72 k-points) to 9 s (486 k-points) on 4 vCPUs (Intel Xeon), summing to 23 s.", "r²SCAN relaxation (10 atoms, 5×5×5 k-mesh, 7 steps): 10 s on 4 vCPUs (Intel Xeon).", "r²SCAN single point with band energies, 3 runs (10 atoms, 5×5×5 k-mesh): from 7 s (bands at 101 k-points) to 8 s (bands at 42 k-points) on 4 vCPUs (Intel Xeon), summing to 23 s.", "r²SCAN+SOC single point with band energies (10 atoms, 72 k-points, bands at 10 k-points): 9 s on 4 vCPUs (Intel Xeon).", "r²SCAN+SOC single point with band energies (10 atoms, 72 k-points, with a search for the band edges over many further k-points): 7 s on 16 vCPUs (Intel Xeon).", "Together these used 7.1 vCPU-minutes."]}}